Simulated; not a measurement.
{"formula": "Ca2FeIr4Si3", "space_group": "P-4m2", "property": "electric field gradients and quadrupole couplings", "method": {"name": "r²SCAN", "program": "dft", "known_error": "These runs use the DFT code's usual PAW data, as the ground state did."}, "notes": ["The gradients are for atoms at rest. Vzz is the tensor's principal value of largest size. A coupling is the size of eQVzz/h, for the isotope's tabulated quadrupole moment Q (Stone, IAEA, INDC(NDS)-0833, 2021). A site's number counts its element's sites in the structure's order.", "Spin–orbit coupling is left out, which can move the gradients at and beside Ir. In our tests it moved some heavy elements' by next to nothing, and Bi's in Bi₂Se₃ by over half.", "The gradients are those of the magnetic state, whose order, uneven filling of the orbitals or slight distortion can give a site a gradient or an asymmetry that the structure's symmetry forbids. Where it makes a site's atoms differ, the largest is given. An NQR line leaves out the hyperfine field of that order, which would split it.", "The remaining notes are on the crystal's structure and ground state.", "r²SCAN can give a metal moments that are too large, or that the real one lacks, and can choose the wrong order."], "caution": "Some of these results are doubtful; see the notes after them.", "values": {"sites": {"Ca": {"Vzz_1e21_V_per_m2": 0.95, "asymmetry": 0.71, "isotope": "43Ca", "quadrupole_coupling_size_MHz": 0.942, "highest_NQR_line_MHz": 0.191}, "Fe": {"Vzz_1e21_V_per_m2": 1.8, "asymmetry": 0.0}, "Ir1": {"Vzz_1e21_V_per_m2": 21.8, "asymmetry": 0.0, "Vzz_axis": "along c", "isotope": "191Ir", "quadrupole_coupling_size_MHz": 430, "highest_NQR_line_MHz": 215}, "Ir2": {"Vzz_1e21_V_per_m2": 19.4, "asymmetry": 0.0, "Vzz_axis": "along c", "isotope": "191Ir", "quadrupole_coupling_size_MHz": 383, "highest_NQR_line_MHz": 192}, "Ir3": {"Vzz_1e21_V_per_m2": -17.9, "asymmetry": 0.29, "Vzz_axis": "along c (towards a neighbouring Si)", "isotope": "191Ir", "quadrupole_coupling_size_MHz": 352, "highest_NQR_line_MHz": 179}, "Si1": {"Vzz_1e21_V_per_m2": -0.89, "asymmetry": 0.0}, "Si2": {"Vzz_1e21_V_per_m2": -2.32, "asymmetry": 0.02}}}, "structure": {"cell": {"a": 4.115, "c": 9.905}, "sites": [["Ca", "2g", 0, 0.5, 0.2516], ["Fe", "1a", 0, 0, 0], ["Ir", "1c", 0.5, 0.5, 0.5], ["Ir", "1d", 0, 0, 0.5], ["Ir", "2g", 0, 0.5, 0.8688], ["Si", "1b", 0.5, 0.5, 0], ["Si", "2g", 0, 0.5, 0.6265]], "relaxed_in": "r²SCAN", "starting_structure": "a calculated one from the Alexandria database"}, "ground_state": {"method": "r²SCAN", "program": "dft", "energy_above_hull_meV_per_atom": 0, "magnetic_order": "antiferromagnetic"}, "notes_on_the_results": {"notes": ["By Löwdin's projections in the DFT code, Ir1's d orbitals hold 8.14 electrons, and dxy + dx²−y² − (dxz + dyz)/2 − dz² is −0.25, with z along the axis of Vzz; Ir2's d orbitals hold 8.14 electrons, and dxy + dx²−y² − (dxz + dyz)/2 − dz² is −0.26, with z along the axis of Vzz; Ir3's d orbitals hold 8.20 electrons, and dxy + dx²−y² − (dxz + dyz)/2 − dz² is +0.08, with z along the axis of Vzz. These counts move charge from anions to cations, so they compare only between sites with like neighbours, and to about 0.03 electron. A positive imbalance makes Vzz more positive, but uneven p orbitals, which aren't counted, often outweigh it.", "The gradient at Ir1, Ir2 and Ir3 is less sure than the known error says.", "At Ca, Fe, Si1 and Si2, a coarser mesh of k-points may change the gradient by up to a quarter, or by 0.04 × 10²¹ V/m² where it is small."]}, "run_times": {"this_property": ["r²SCAN single point with electric field gradients (20 atoms, 576 k-points, spin-polarised): 1.9 min on 16 vCPUs (Intel Xeon).", "r²SCAN single point with electric field gradients on a coarser k-mesh as a check (20 atoms, 288 k-points, spin-polarised): 4.2 min on 4 vCPUs (Intel Xeon).", "r²SCAN single point (20 atoms, 288 k-points, spin-polarised): 65 s on 16 vCPUs (AMD EPYC).", "Together these used 64 vCPU-minutes."]}}